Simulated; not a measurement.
{"formula": "MoO3", "space_group": "P2_1/c", "property": "surface energy and band edges", "of": {"face": "(1 1 0)", "termination": "2 O, with Mo2O3 at 1.71 Å beneath it as cut"}, "method": {"name": "r²SCAN on a slab, with HSE06 for the band edges that are marked so", "program": "dft", "known_error": "In our tests on ten faces, ionisation energies were on average 0.4 eV off in HSE06 and 0.8 in r²SCAN, and up to 1.1 and 1.7 too low (MgO), and seven faces' affinities 0.3 and 0.4 eV off on average, and up to 0.9 and 1.2; the surface energy is untested."}, "notes": ["The band edges are the crystal's own, and leave out the face's states in the gap.", "The cut isn't flat, but goes round some atoms.", "The cut breaks 7.2 Mo–O (2.25 Å) bonds per nm², for the two new faces together.", "The slab is bare and stoichiometric. A learned potential (PET-OMat) chose its cut and starting positions, from which r²SCAN relaxed it, with its middle held. A reconstruction may have been missed.", "The remaining notes are on the crystal's structure and ground state.", "A crystal with this formula and space group has been made, but this one began from another, predicted structure, and needn't have the same arrangement of atoms.", "The gap in r²SCAN is typically 20 to 30% too narrow, by our tests."], "caution": "Some of these results are doubtful; see the notes after them.", "structure": {"cell": {"a": 5.53, "b": 5.484, "c": 7.183, "beta": 91.26}, "sites": [["Mo", "4e", 0.2437, 0.1665, 0.2411], ["O", "4e", 0.0238, 0.505, 0.2846], ["O", "4e", 0.2537, 0.1884, 0.5033], ["O", "4e", 0.4597, 0.5574, 0.7151]], "relaxed_in": "r²SCAN", "starting_structure": "a guess, made by putting other elements into another crystal's structure, and relaxing or resizing it with learned potentials", "slab": {"atoms": 80, "thickness_A": 19.5, "surface_cell": {"a": 7.18, "b": 7.79, "gamma": 89.1}}}, "values": {"surface_energy_J_per_m2": 0.28, "ionisation_energy_eV": 8.03, "electron_affinity_eV": 5.88, "ionisation_energy_hse06_eV": 8.74, "electron_affinity_hse06_eV": 5.69, "gap_at_face_eV": 1.76, "empty_surface_states_below_conduction_bottom_eV": 0.39, "tensile_surface_stress_averaged_over_directions_N_per_m": 1.2, "outer_atoms_move_out_from_slab_middle_A": {"O": 0.15}}, "measured": ["Measured on MoO3 (Pnma): electron affinity 6.4 eV.", "Measured on MoO3 (Pnma): ionisation energy 9.5 eV."], "ground_state": {"method": "r²SCAN", "program": "dft", "energy_above_hull_meV_per_atom": 0, "magnetic_order": "none"}, "notes_on_the_results": {"notes": ["The surface stress isn't converged with thickness: a thinner slab gives 1.0 N/m."]}, "run_times": {"this_property": ["The learned potential PET-OMat, first guess at the structure, which DFT may not use (16 atoms): 10 s on 4 vCPUs (Intel Xeon).", "The learned potential PET-OMat, screening and relaxations of candidate slabs, 3 runs (at most 128 atoms): from 2.1 min (1 face) to 13 min (13 faces) on 16 vCPUs, summing to 19 min.", "r²SCAN relaxation in a fixed cell, 6 runs (cell with vacuum): from 16 s (32 atoms, 9 k-points, 8 steps) to 72 s (96 atoms, 6 k-points, 10 steps) on 16 vCPUs (AMD EPYC), summing to 4.2 min.", "r²SCAN single point, 7 runs (cell with vacuum): from 11 s (48 atoms, 4 k-points) to 44 s (96 atoms, 8 k-points) on 16 vCPUs (AMD EPYC), summing to 2.6 min.", "r²SCAN single point, 5 runs: from 9 s (16 atoms, 60 k-points) to 31 s (64 atoms, 3 k-points, cell with vacuum) on 4 vCPUs (AMD EPYC), summing to 81 s.", "r²SCAN single point with band energies, 3 runs (cell with vacuum): from 40 s (48 atoms, 12 k-points, bands at 29 k-points) to 82 s (96 atoms, 8 k-points, bands at 18 k-points) on 16 vCPUs (AMD EPYC), summing to 3.2 min.", "r²SCAN single point with band energies, 2 runs (16 atoms, bands at 1 k-point): 7 s (32 k-points) and 8 s (48 k-points) on 4 vCPUs (AMD EPYC).", "HSE06 single point with band energies (16 atoms, 48 k-points, bands at 3 k-points): 20 s on 16 vCPUs (AMD EPYC).", "HSE06 single point, 3 runs (cell with vacuum): from 28 s (32 atoms, 6 k-points) to 71 s (64 atoms, 3 k-points) on 16 vCPUs (AMD EPYC), summing to 2.6 min.", "Together these used 8.5 vCPU-hours.", "These runs were for 3 cuts of its faces together."]}}